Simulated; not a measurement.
{"formula": "(NH4)2Mg3(SO4)3(OH)2·2H2O", "space_group": "Cmc2_1", "property": "point defect", "of": {"defect": "N vacancy"}, "method": {"name": "r²SCAN+rVV10 supercell at one k-point, searched from several starting structures in PBEsol, corrected for its size, and set against HSE06's band edges", "program": "VASP 6.6.1, with our DFT code for the band edges and the permittivity, and pydefect 0.10.1 for the correction", "known_error": "Seven anion vacancies' levels were 0.6 eV from measured ones on average; formation energies were 0.5 eV off for Schottky and Frenkel pairs, nearly all in halides, and a like calculation of neutral oxygen vacancies was 0.8 eV off."}, "notes": ["Charges from +3 to +1 were calculated, in a supercell of 152 atoms whose images lie 9.7 Å apart. There, at one mean-value k-point, away from Γ, VASP relaxed six defect structures with PBEsol, and then, with r²SCAN+rVV10, the best at each charge that the defect held. A relaxation stops, often at its first step in the second functional, once it is predicted to gain under 4 meV more in the first or 8 meV in the second, and that gain is counted. One that runs out of steps may have up to 50 meV left. The size correction (after Kumagai and Oba) uses a static permittivity of 5.7 to 8.6 by axis.", "Only the nearest neighbours are listed, so longer bonds may be left out.", "The remaining notes are on the crystal's structure and ground state.", "The gap in r²SCAN+rVV10 is typically 20 to 30% too narrow, by our tests."], "caution": "Some of these results are doubtful; see the notes after them.", "values": {"stable_charges": null, "transition_levels": null, "formation_energy_with_fermi_level_at_valence_band_top_eV": null, "formation_energy_with_fermi_level_in_mid_gap_eV": null}, "structure": {"cell": {"a": 17.955, "b": 7.447, "c": 9.773}, "sites": [["N", "8b", 0.1943, 0.0357, 0.0023], ["H", "4a", 0, 0.1958, 0.5068], ["H", "4a", 0, 0.473, 0.7565], ["H", "8b", 0.084, 0.1664, 0.7125], ["H", "8b", 0.1631, 0.2575, 0.7113], ["H", "8b", 0.1571, 0.0532, 0.5458], ["H", "8b", 0.219, 0.0207, 0.4177], ["H", "8b", 0.1677, 0.1528, 0.9777], ["H", "8b", 0.2354, 0.059, 0.0731], ["Mg", "4a", 0, 0.1984, 0.26], ["Mg", "8b", 0.085, 0.4602, 0.5432], ["S", "4a", 0, 0.1879, 0.939], ["S", "8b", 0.1725, 0.2994, 0.2694], ["O", "4a", 0, 0.0772, 0.8125], ["O", "4a", 0, 0.0707, 0.0606], ["O", "4a", 0, 0.3074, 0.4555], ["O", "4a", 0, 0.4531, 0.1753], ["O", "8b", 0.0672, 0.3026, 0.9363], ["O", "8b", 0.1136, 0.1605, 0.2592], ["O", "8b", 0.1189, 0.2325, 0.6549], ["O", "8b", 0.1605, 0.4091, 0.3931], ["O", "8b", 0.1711, 0.413, 0.1447], ["O", "8b", 0.2455, 0.209, 0.279]], "relaxed_in": "r²SCAN+rVV10", "starting_structure": "a measured one from the Crystallography Open Database"}, "ground_state": {"method": "r²SCAN+rVV10", "program": "our DFT code", "energy_above_hull_meV_per_atom": 0, "magnetic_order": "none"}, "notes_on_the_results": {"notes": ["The band edges are HSE06's, by our DFT code, 7.2 eV apart. Aligned by the mean electrostatic potential, HSE06's valence-band top lies 0.84 eV below r²SCAN+rVV10's, and its conduction-band bottom 0.48 eV above r²SCAN+rVV10's, whose gap is 5.91 eV with the supercell's settings. Unless it is said below, a deep level stays put while those edges move, so its depth changes by that edge's shift.", "The defect's levels aren't settled, since at a charge of +2 a run didn't finish or didn't settle.", "The study goes on without counting those runs of the defect, so none of the numbers below is settled. That leaves no calculated state at a charge of +2, though one there may be stable. It may lie far lower, so any formation energy below may be far too high, and any charge beyond those that were calculated is a guess. As the Fermi level rises through the gap, the defect's charge goes from +1 to 0. (+1/0) isn't settled: at a charge of 0, not every starting structure settled in the search for a distortion that traps its electron. It isn't known whether the defect can turn negative.", "At a charge of +1, one H atom nearby moves 1.4 Å away from the site, and then has 1 O at 1.04 Å, while 2 other H atoms move 0.7 to 1.1 Å.", "Formation energy, not settled: 3.27 eV with the Fermi level in mid-gap (−0.35 eV at the valence-band top and 6.73 eV or less at the conduction-band bottom), with a chemical potential, counted from the element at 0 K, of −0.55 eV for N, in equilibrium with elemental S, solid Mg(OH)₂ from the Materials Project, solid MgSO₄·H₂O from the Materials Project and solid MgSO₄·7H₂O from the Materials Project. By these energies the crystal can't form from H₂, N₂ and O₂ at 1000 K and 1 bar (−0.71 eV for H, −1.03 eV for N and −1.10 eV for O), so the growth that needs the least of those gases is taken, whether or not it is the best. Where the energy is below zero, the defect would form until it had moved the Fermi level.", "At a charge of +2 at least one starting structure didn't settle, or rearranged the whole cell, and is left out.", "These further numbers aren't settled. At a charge of 0 the search for a trapped electron found one that is bound by 3.33 eV, but without the electron that structure didn't settle. The distortion that traps the electron costs 3.22 eV, so that its light would peak at 0.68 eV. With a calculated band mass of 0.5 free-electron masses, a hydrogen-like model would bind the electron at a charge of 0 by roughly 0.15 eV."]}, "run_times": {"this_property": ["Our DFT code, r²SCAN single point, 2 runs (76 atoms): 16 s (3×3×3 k-mesh) and 31 s (72 k-points) on 16 vCPUs (AMD EPYC).", "Our DFT code, r²SCAN single point with band energies, 4 runs (76 atoms): from 21 s (3×3×3 k-mesh, bands at 10 k-points) to 41 s (3×3×3 k-mesh, bands at 34 k-points) on 16 vCPUs, summing to 2.0 min.", "Our DFT code, HSE06 single point with band energies (76 atoms, 12 k-points, bands at 1 k-point): 2.6 min on 32 vCPUs (Intel Xeon).", "Our DFT code, r²SCAN DFPT Γ-point phonons, permittivity and Born charges with their ground state (76 atoms, 3×3×3 k-mesh, further k-points of its own for the field's response): 18 min on 16 vCPUs (Intel Xeon).", "pydefect, finite-size charge corrections, 9 runs: 2 to 4 s each on 4 vCPUs (AMD EPYC), summing to 27 s.", "Its runs, timed or not, include those on the perfect crystal, and any on an element, but not those behind its hull of competing phases."]}}